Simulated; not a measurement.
{"formula": "AgMoO2(AsO4)", "space_group": "P2_12_12_1", "property": "refractive index and optical absorption", "method": {"name": "r²SCAN by independent particles, moved to HSE06's gap, without excitons, local fields, phonons or spin–orbit coupling", "program": "dft", "known_error": "In our tests on 54 crystals with direct gaps over 1.2 eV, it missed the refractive index measured below the gap by 3% on average, while Abbe numbers were about a quarter too high, and absorption near the edge was often only half the measured."}, "notes": ["The onsets share the error of HSE06's gap. In our tests on 25 oxides of early transition metals to which it gave 2 to 4 eV, HSE06 missed the measured gap, mostly an edge of absorption, by 0.4 eV on average, and was usually too wide.", "Coordinates of k are in the reciprocal axes of the conventional cell.", "The remaining notes are on the crystal's structure and ground state.", "r²SCAN puts Cu's and Ag's filled d levels too high, so such a compound's gap is typically 0.8 to 1.5 eV too narrow, and can close."], "caution": "Some of these results are doubtful; see the notes after them.", "structure": {"cell": {"a": 6.547, "b": 7.494, "c": 10.044}, "sites": [["Ag", "4a", 0.0154, 0.1459, 0.5059], ["Mo", "4a", 0.2376, 0.7036, 0.3191], ["As", "4a", 0.2444, 0.7084, 0.6606], ["O", "4a", 0.0374, 0.8436, 0.6665], ["O", "4a", 0.0541, 0.1482, 0.1681], ["O", "4a", 0.2294, 0.9114, 0.3887], ["O", "4a", 0.2484, 0.4107, 0.02], ["O", "4a", 0.2405, 0.7483, 0.1491], ["O", "4a", 0.2487, 0.5827, 0.7985]], "relaxed_in": "r²SCAN", "starting_structure": "a calculated one from the Materials Project"}, "values": {"refractive_index_at_long_wavelengths": 2.08, "electronic_permittivity": 4.32, "refractive_index_at_589_nm": 2.16, "refractive_index_at_589_nm_by_polarisation": {"along a": 2.08, "along b": 2.1, "along c": 2.3}, "birefringence_at_long_wavelengths": 0.193, "birefringence_at_589_nm": 0.227, "abbe_number": 16, "onset_of_direct_absorption_at_1_per_μm_eV": 3.46, "onset_above_band_gap_eV": 0.09, "onset_of_direct_absorption_at_10_per_μm_eV": 3.63, "direct_absorption_at_589_nm_per_μm": 0, "efficiency_of_an_ideal_solar_cell_0.5_μm_thick_by_direct_absorption_percent": 1.4}, "ground_state": {"method": "r²SCAN", "program": "dft", "energy_above_hull_meV_per_atom": 0, "magnetic_order": "none"}, "notes_on_the_results": {"notes": ["Every transition is moved up by 1.21 eV, which makes the least direct gap 3.39 eV, as in HSE06. The band gap in HSE06 is 3.37 eV, and without phonons nothing is absorbed between the two.", "The transition across r²SCAN's least direct gap, at a point near k = (0.44, 0.37, 0), is weak: its Kane energy 2|p|²/m is 0.02 eV, as a mean over polarisations (0.01 along a, 0.00 along b and 0.05 along c). Several states lie at each end, and the Kane energy is summed over those at one end. The first transition at that point whose mean Kane energy is 1 eV or more lies 1.63 eV higher.", "The polarisations' onsets lie close together: their spread, from where one reaches 1 per μm to where all do, is 0.03 eV.", "Up to 10 eV, the mean ε₂, smoothed by 0.1 eV, has 5 peaks, of which the lowest in energy and the most prominent are 3.1 at 4.2 eV, 3.7 at 5.0 eV, 4.1 at 6.1 eV and 4.0 at 9.6 eV.", "Spin–orbit coupling, which is left out, narrows the least direct gap by 0.10 eV, and may move the onsets by as much."]}, "run_times": {"this_property": ["HSE06 single point with band energies (36 atoms, 24 k-points, bands at 7 k-points): 3.4 min on 16 vCPUs (AMD EPYC).", "r²SCAN single point with independent-particle optics (36 atoms, 36 k-points, 18-point k-mesh for the optics, 294 bands, k·p interpolation between the k-points): 2.8 min on 4 vCPUs (Intel Xeon).", "r²SCAN single point with independent-particle optics (36 atoms, 36 k-points, 1 k-point for the optics, 71 empty bands): 97 s on 4 vCPUs (Intel Xeon).", "Together these used 72 vCPU-minutes."]}}